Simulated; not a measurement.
{"material": "amorphous Y₀.₉Ta₀.₁O₁.₆ on GaN", "family": "amorphous insulators on GaN and silicon carbide", "design": {"channel": "GaN", "host": "Y", "guest": "Ta", "share": 0.1, "nitrogen": 0}, "what": "one periodic stack of amorphous Y₀.₉Ta₀.₁O₁.₆ and GaN(0001), with two interfaces", "formula": "Ga120Ta4Y36H18N120O73", "method": "Quenched from the melt with the learned potential PET-MAD, and partly relaxed in r²SCAN with the channel's inner planes held. The barriers use this stack's line-up, HSE06 edges for the channel, and dielectric-dependent PBE0 edges for the vibrating glass. The channel is two mirrored halves, whose backs are capped with hydrogen and face each other across a gap.", "check_against_measurements": {"summary": "Barriers for holes were compared with 18 photoemission values from three groups, mostly of simple oxides on GaN. A change of insulator within one group's values was 0.63 eV off, against 1.03 eV for predicting no change, but among the metal oxides alone it was hardly better than predicting no change. Barriers for electrons failed the same check (1.6 eV off, no better than no change), and oxynitrides, the interface's own dipole and the other properties are unchecked.", "properties": {"barrier for holes": {"bar": "missed, with an error in a change of 0.63 eV, where 0.5 was allowed and predicting no change gives 1.03", "least_change_taken_as_resolved": "0.65 eV"}}, "failed": {"barrier for electrons": "an error in a change of 1.63 eV, against a bar of 0.50 and 1.60 for predicting no change"}}, "known_limit": "Against 12 measured cases on GaN and SiC, ten of this method's conduction edges were within about 0.8 eV, as often high as low. MgO's was about 3 eV too low, and that of an oxide of Al and Ti 1.5 eV too high. So a change in the barrier for electrons between insulators was no better than predicting none.", "caveats": ["By our own rule, a cell is partly crystallised if its cations' strongest Bragg peak is over half a perfect crystal's. Glassy ones have 0.15 to 0.4 of it, and some lie between.", "The hybrid's gaps of these glasses can miss those of real films by about 2 eV either way. Silica's is 9.9 eV against a measured 8.9 (Afanas'ev and Stesmans, 2000), and MgO's barriers on GaN are 2.3 eV for holes and 0.1 for electrons, against a measured 1.2 and 2.8 (Supardan and colleagues, 2019)."], "quench_ps": 13.8, "partly_crystallised": false, "strongest_bragg_peak_of_the_cations": 0.242, "barriers_ev": {"electrons": 1.171, "holes": 1.408}, "r2scan_gap_at_one_k_point_ev": 2.36, "largest_force_left_ev_angstrom": 0.093, "structure_from_learned_potential": {"lattice_angstrom": [[9.567, 5.524, 0.0], [-9.567, 5.524, 0.0], [0.0, 0.0, 45.845]], "sites_fractional": [["Ga", 0.9967, 0.4963, 0.6113], ["Ga", 0.1642, 0.8307, 0.6116], ["Ga", 0.001, 0.0002, 0.6138], ["Ga", 0.1679, 0.3331, 0.6119], ["Ga", 0.3298, 0.6614, 0.6112], ["Ga", 0.3346, 0.1702, 0.613], ["Ga", 0.5093, 0.4996, 0.6113], ["Ga", 0.6663, 0.829, 0.6107], ["Ga", 0.5023, 0.9959, 0.6128], ["Ga", 0.6684, 0.3273, 0.6135], ["Ga", 0.8337, 0.6658, 0.6127], ["Ga", 0.8385, 0.1646, 0.6107], ["N", 0.1651, 0.6649, 0.5979], ["N", 0.3338, 0.9988, 0.5998], ["N", 0.1662, 0.1651, 0.5983], ["N", 0.3381, 0.499, 0.5987], ["N", 0.4969, 0.8284, 0.5981], ["N", 0.5034, 0.3293, 0.5979], ["N", 0.67, 0.6656, 0.5968], ["N", 0.8344, 0.996, 0.5976], ["N", 0.668, 0.162, 0.5983], ["N", 0.8312, 0.4975, 0.5985], ["N", 0.0006, 0.8336, 0.5988], ["N", 0.0028, 0.3346, 0.5975], ["Ga", 0.1664, 0.6666, 0.5552], ["Ga", 0.3336, 0.0002, 0.5562], ["Ga", 0.1664, 0.166, 0.5558], ["Ga", 0.3341, 0.4997, 0.5556], ["Ga", 0.4997, 0.833, 0.5554], ["Ga", 0.5007, 0.3325, 0.5556], ["Ga", 0.6673, 0.6664, 0.555], ["Ga", 0.8339, 0.9994, 0.5553], ["Ga", 0.6668, 0.1664, 0.5556], ["Ga", 0.8324, 0.4996, 0.5558], ["Ga", 0.9997, 0.8336, 0.5558], ["Ga", 0.0006, 0.3337, 0.5551], ["N", 0.0, 0.5, 0.5414], ["N", 0.1667, 0.8333, 0.5414], ["N", 0.0, 0.0, 0.5414], ["N", 0.1667, 0.3333, 0.5414], ["N", 0.3333, 0.6667, 0.5414], ["N", 0.3333, 0.1667, 0.5414], ["N", 0.5, 0.5, 0.5414], ["N", 0.6667, 0.8333, 0.5414], ["N", 0.5, 0.0, 0.5414], ["N", 0.6667, 0.3333, 0.5414], ["N", 0.8333, 0.6667, 0.5414], ["N", 0.8333, 0.1667, 0.5414], ["Ga", 0.0, 0.5, 0.4987], ["Ga", 0.1667, 0.8333, 0.4987], ["Ga", 0.0, 0.0, 0.4987], ["Ga", 0.1667, 0.3333, 0.4987], ["Ga", 0.3333, 0.6667, 0.4987], ["Ga", 0.3333, 0.1667, 0.4987], ["Ga", 0.5, 0.5, 0.4987], ["Ga", 0.6667, 0.8333, 0.4987], ["Ga", 0.5, 0.0, 0.4987], ["Ga", 0.6667, 0.3333, 0.4987], ["Ga", 0.8333, 0.6667, 0.4987], ["Ga", 0.8333, 0.1667, 0.4987], ["N", 0.1667, 0.6667, 0.4847], ["N", 0.3333, 1.0, 0.4847], ["N", 0.1667, 0.1667, 0.4847], ["N", 0.3333, 0.5, 0.4847], ["N", 0.5, 0.8333, 0.4847], ["N", 0.5, 0.3333, 0.4847], ["N", 0.6667, 0.6667, 0.4847], ["N", 0.8333, 1.0, 0.4847], ["N", 0.6667, 0.1667, 0.4847], ["N", 0.8333, 0.5, 0.4847], ["N", 0.0, 0.8333, 0.4847], ["N", 1.0, 0.3333, 0.4847], ["Ga", 0.1667, 0.6667, 0.4421], ["Ga", 0.3333, 1.0, 0.4421], ["Ga", 0.1667, 0.1667, 0.4421], ["Ga", 0.3333, 0.5, 0.4421], ["Ga", 0.5, 0.8333, 0.4421], ["Ga", 0.5, 0.3333, 0.4421], ["Ga", 0.6667, 0.6667, 0.4421], ["Ga", 0.8333, 1.0, 0.4421], ["Ga", 0.6667, 0.1667, 0.4421], ["Ga", 0.8333, 0.5, 0.4421], ["Ga", 0.0, 0.8333, 0.4421], ["Ga", 1.0, 0.3333, 0.4421], ["N", 0.0, 0.5, 0.4281], ["N", 0.1667, 0.8333, 0.4281], ["N", 0.0, 0.0, 0.4281], ["N", 0.1667, 0.3333, 0.4281], ["N", 0.3333, 0.6667, 0.4281], ["N", 0.3333, 0.1667, 0.4281], ["N", 0.5, 0.5, 0.4281], ["N", 0.6667, 0.8333, 0.4281], ["N", 0.5, 0.0, 0.4281], ["N", 0.6667, 0.3333, 0.4281], ["N", 0.8333, 0.6667, 0.4281], ["N", 0.8333, 0.1667, 0.4281], ["Ga", 0.0, 0.5, 0.3854], ["Ga", 0.1667, 0.8333, 0.3854], ["Ga", 0.0, 0.0, 0.3854], ["Ga", 0.1667, 0.3333, 0.3854], ["Ga", 0.3333, 0.6667, 0.3854], ["Ga", 0.3333, 0.1667, 0.3854], ["Ga", 0.5, 0.5, 0.3854], ["Ga", 0.6667, 0.8333, 0.3854], ["Ga", 0.5, 0.0, 0.3854], ["Ga", 0.6667, 0.3333, 0.3854], ["Ga", 0.8333, 0.6667, 0.3854], ["Ga", 0.8333, 0.1667, 0.3854], ["N", 0.1667, 0.6667, 0.3714], ["N", 0.3333, 1.0, 0.3714], ["N", 0.1667, 0.1667, 0.3714], ["N", 0.3333, 0.5, 0.3714], ["N", 0.5, 0.8333, 0.3714], ["N", 0.5, 0.3333, 0.3714], ["N", 0.6667, 0.6667, 0.3714], ["N", 0.8333, 1.0, 0.3714], ["N", 0.6667, 0.1667, 0.3714], ["N", 0.8333, 0.5, 0.3714], ["N", 0.0, 0.8333, 0.3714], ["N", 1.0, 0.3333, 0.3714], ["H", 0.3333, 1.0, 0.3492], ["H", 0.1667, 0.1667, 0.3492], ["H", 0.3333, 0.5, 0.3492], ["H", 0.5, 0.8333, 0.3492], ["H", 0.6667, 0.6667, 0.3492], ["H", 0.6667, 0.1667, 0.3492], ["H", 0.8333, 0.5, 0.3492], ["H", 0.0, 0.8333, 0.3492], ["H", 1.0, 0.3333, 0.3492], ["Ga", 0.0039, 0.5049, 0.0001], ["Ga", 0.1701, 0.8356, 0.0038], ["Ga", 0.0035, 0.0021, 0.0008], ["Ga", 0.1708, 0.3356, 0.0008], ["Ga", 0.3332, 0.6682, 0.0004], ["Ga", 0.3345, 0.1663, 0.9987], ["Ga", 0.5019, 0.5061, 0.0013], ["Ga", 0.6678, 0.835, 0.0002], ["Ga", 0.5037, 0.0063, 0.0005], ["Ga", 0.6705, 0.3402, 0.9989], ["Ga", 0.8333, 0.6699, 0.9985], ["Ga", 0.8365, 0.1727, 0.9988], ["N", 0.1683, 0.6671, 0.0152], ["N", 0.3374, 0.0048, 0.0148], ["N", 0.1699, 0.168, 0.0143], ["N", 0.3344, 0.5044, 0.0148], ["N", 0.5008, 0.8358, 0.0135], ["N", 0.5009, 0.3353, 0.0129], ["N", 0.6698, 0.6711, 0.0145], ["N", 0.8351, 0.004, 0.0132], ["N", 0.6713, 0.1734, 0.0138], ["N", 0.8374, 0.5052, 0.0134], ["N", 0.9997, 0.8335, 0.0143], ["N", 0.0028, 0.3376, 0.0135], ["Ga", 0.1668, 0.6658, 0.0573], ["Ga", 0.3347, 0.0017, 0.0571], ["Ga", 0.1675, 0.1667, 0.0566], ["Ga", 0.3335, 0.5008, 0.057], ["Ga", 0.5002, 0.8336, 0.0564], ["Ga", 0.5001, 0.3331, 0.056], ["Ga", 0.6675, 0.6674, 0.0568], ["Ga", 0.8335, 0.0008, 0.0562], ["Ga", 0.6678, 0.168, 0.0563], ["Ga", 0.8339, 0.5008, 0.0562], ["Ga", 0.9989, 0.8328, 0.0568], ["Ga", 0.0001, 0.3337, 0.0563], ["N", 0.0, 0.5, 0.0706], ["N", 0.1667, 0.8333, 0.0706], ["N", 0.0, 0.0, 0.0706], ["N", 0.1667, 0.3333, 0.0706], ["N", 0.3333, 0.6667, 0.0706], ["N", 0.3333, 0.1667, 0.0706], ["N", 0.5, 0.5, 0.0706], ["N", 0.6667, 0.8333, 0.0706], ["N", 0.5, 0.0, 0.0706], ["N", 0.6667, 0.3333, 0.0706], ["N", 0.8333, 0.6667, 0.0706], ["N", 0.8333, 0.1667, 0.0706], ["Ga", 0.0, 0.5, 0.1133], ["Ga", 0.1667, 0.8333, 0.1133], ["Ga", 0.0, 0.0, 0.1133], ["Ga", 0.1667, 0.3333, 0.1133], ["Ga", 0.3333, 0.6667, 0.1133], ["Ga", 0.3333, 0.1667, 0.1133], ["Ga", 0.5, 0.5, 0.1133], ["Ga", 0.6667, 0.8333, 0.1133], ["Ga", 0.5, 0.0, 0.1133], ["Ga", 0.6667, 0.3333, 0.1133], ["Ga", 0.8333, 0.6667, 0.1133], ["Ga", 0.8333, 0.1667, 0.1133], ["N", 0.1667, 0.6667, 0.1273], ["N", 0.3333, 1.0, 0.1273], ["N", 0.1667, 0.1667, 0.1273], ["N", 0.3333, 0.5, 0.1273], ["N", 0.5, 0.8333, 0.1273], ["N", 0.5, 0.3333, 0.1273], ["N", 0.6667, 0.6667, 0.1273], ["N", 0.8333, 1.0, 0.1273], ["N", 0.6667, 0.1667, 0.1273], ["N", 0.8333, 0.5, 0.1273], ["N", 0.0, 0.8333, 0.1273], ["N", 1.0, 0.3333, 0.1273], ["Ga", 0.1667, 0.6667, 0.17], ["Ga", 0.3333, 1.0, 0.17], ["Ga", 0.1667, 0.1667, 0.17], ["Ga", 0.3333, 0.5, 0.17], ["Ga", 0.5, 0.8333, 0.17], ["Ga", 0.5, 0.3333, 0.17], ["Ga", 0.6667, 0.6667, 0.17], ["Ga", 0.8333, 1.0, 0.17], ["Ga", 0.6667, 0.1667, 0.17], ["Ga", 0.8333, 0.5, 0.17], ["Ga", 0.0, 0.8333, 0.17], ["Ga", 1.0, 0.3333, 0.17], ["N", 0.0, 0.5, 0.1839], ["N", 0.1667, 0.8333, 0.1839], ["N", 0.0, 0.0, 0.1839], ["N", 0.1667, 0.3333, 0.1839], ["N", 0.3333, 0.6667, 0.1839], ["N", 0.3333, 0.1667, 0.1839], ["N", 0.5, 0.5, 0.1839], ["N", 0.6667, 0.8333, 0.1839], ["N", 0.5, 0.0, 0.1839], ["N", 0.6667, 0.3333, 0.1839], ["N", 0.8333, 0.6667, 0.1839], ["N", 0.8333, 0.1667, 0.1839], ["Ga", 0.0, 0.5, 0.2266], ["Ga", 0.1667, 0.8333, 0.2266], ["Ga", 0.0, 0.0, 0.2266], ["Ga", 0.1667, 0.3333, 0.2266], ["Ga", 0.3333, 0.6667, 0.2266], ["Ga", 0.3333, 0.1667, 0.2266], ["Ga", 0.5, 0.5, 0.2266], ["Ga", 0.6667, 0.8333, 0.2266], ["Ga", 0.5, 0.0, 0.2266], ["Ga", 0.6667, 0.3333, 0.2266], ["Ga", 0.8333, 0.6667, 0.2266], ["Ga", 0.8333, 0.1667, 0.2266], ["N", 0.1667, 0.6667, 0.2406], ["N", 0.3333, 1.0, 0.2406], ["N", 0.1667, 0.1667, 0.2406], ["N", 0.3333, 0.5, 0.2406], ["N", 0.5, 0.8333, 0.2406], ["N", 0.5, 0.3333, 0.2406], ["N", 0.6667, 0.6667, 0.2406], ["N", 0.8333, 1.0, 0.2406], ["N", 0.6667, 0.1667, 0.2406], ["N", 0.8333, 0.5, 0.2406], ["N", 0.0, 0.8333, 0.2406], ["N", 1.0, 0.3333, 0.2406], ["H", 0.3333, 1.0, 0.2628], ["H", 0.1667, 0.1667, 0.2628], ["H", 0.3333, 0.5, 0.2628], ["H", 0.5, 0.8333, 0.2628], ["H", 0.6667, 0.6667, 0.2628], ["H", 0.6667, 0.1667, 0.2628], ["H", 0.8333, 0.5, 0.2628], ["H", 0.0, 0.8333, 0.2628], ["H", 1.0, 0.3333, 0.2628], ["O", 0.0067, 0.5171, 0.6519], ["Y", 0.4227, 0.3025, 0.8033], ["O", 0.6551, 0.8107, 0.6502], ["Y", 0.0215, 0.1831, 0.6799], ["O", 0.3942, 0.0066, 0.7579], ["Y", 0.3386, 0.0147, 0.6769], ["O", 0.3152, 0.8123, 0.6994], ["O", 0.259, 0.5705, 0.7529], ["O", 0.8119, 0.6586, 0.9586], ["O", 0.0083, 0.9934, 0.9606], ["O", 0.7567, 0.8146, 0.7665], ["O", 0.3354, 0.1809, 0.6532], ["Y", 0.1382, 0.0936, 0.7541], ["O", 0.1521, 0.0223, 0.8862], ["O", 0.5057, 0.9869, 0.6536], ["O", 0.8203, 0.8351, 0.9016], ["Y", 0.6316, 0.4235, 0.8644], ["Y", 0.8236, 0.8359, 0.678], ["O", 0.8595, 0.342, 0.9043], ["O", 0.4587, 0.5919, 0.7017], ["O", 0.8234, 0.6124, 0.7731], ["Y", 0.4889, 0.0097, 0.8018], ["O", 0.8324, 0.5561, 0.8829], ["O", 0.5331, 0.1895, 0.8299], ["O", 0.2726, 0.0839, 0.7167], ["Y", 0.4935, 0.7817, 0.6813], ["O", 0.9822, 0.1612, 0.9053], ["O", 0.0405, 0.7404, 0.9179], ["Y", 0.3599, 0.3466, 0.9363], ["O", 0.9979, 0.1756, 0.7661], ["O", 0.2986, 0.6492, 0.653], ["O", 0.8583, 0.0792, 0.8485], ["O", 0.6892, 0.3171, 0.6537], ["Y", 0.6941, 0.1484, 0.8628], ["Y", 0.0514, 0.392, 0.7374], ["Y", 0.3578, 0.375, 0.6778], ["O", 0.6505, 0.4627, 0.8175], ["O", 0.5226, 0.0215, 0.9608], ["O", 0.8321, 0.6716, 0.6528], ["Y", 0.7012, 0.1443, 0.6785], ["O", 0.9106, 0.8048, 0.8287], ["Ta", 0.1509, 0.6583, 0.6733], ["Y", 0.6852, 0.8606, 0.8682], ["O", 0.5804, 0.2756, 0.7692], ["O", 0.6719, 0.0124, 0.9055], ["O", 0.325, 0.1544, 0.9575], ["O", 0.1007, 0.3614, 0.8379], ["Y", 0.9596, 0.78, 0.8738], ["O", 0.3718, 0.3118, 0.8516], ["Y", 0.9945, 0.4781, 0.8645], ["Y", 0.6929, 0.4847, 0.6781], ["Y", 0.2395, 0.7758, 0.7454], ["O", 0.6902, 0.3576, 0.9588], ["O", 0.3313, 0.6279, 0.8437], ["Y", 0.8521, 0.5225, 0.9307], ["O", 0.5598, 0.2076, 0.8903], ["O", 0.9892, 0.4227, 0.7824], ["O", 0.1596, 0.8175, 0.6542], ["Ta", 0.4565, 0.1916, 0.736], ["O", 0.7994, 0.6663, 0.712], ["O", 0.7114, 0.093, 0.7852], ["O", 0.3202, 0.852, 0.9113], ["O", 0.4399, 0.5191, 0.7916], ["Y", 0.9229, 0.2144, 0.8079], ["O", 0.5385, 0.4653, 0.904], ["O", 0.4953, 0.5226, 0.9619], ["O", 0.3475, 0.2718, 0.7583], ["O", 0.8637, 0.1673, 0.6501], ["O", 0.6217, 0.6482, 0.8522], ["Y", 0.2385, 0.5535, 0.8016], ["O", 0.3168, 0.6827, 0.9592], ["Y", 0.1192, 0.8557, 0.8093], ["O", 0.8794, 0.2197, 0.7124], ["O", 0.5364, 0.4888, 0.6506], ["Y", 0.0944, 0.1897, 0.8674], ["Y", 0.8518, 0.0059, 0.9343], ["O", 0.3027, 0.9436, 0.8376], ["Y", 0.0525, 0.3525, 0.9289], ["O", 0.6639, 0.8338, 0.9592], ["Ta", 0.1782, 0.6983, 0.9348], ["Y", 0.6937, 0.668, 0.8073], ["Y", 0.1553, 0.9724, 0.9348], ["Y", 0.7749, 0.4007, 0.7918], ["O", 0.0251, 0.5281, 0.9578], ["O", 0.0875, 0.6934, 0.8505], ["O", 0.0751, 0.588, 0.7113], ["Y", 0.3974, 0.4844, 0.7425], ["O", 0.9959, 0.0005, 0.6547], ["O", 0.5468, 0.9353, 0.8466], ["O", 0.1837, 0.8327, 0.9641], ["O", 0.5132, 0.3677, 0.7119], ["O", 0.5361, 0.1364, 0.7062], ["Y", 0.6505, 0.6578, 0.9301], ["Ta", 0.8749, 0.7634, 0.7464], ["Y", 0.6644, 0.1871, 0.9321], ["O", 0.8493, 0.185, 0.9581], ["O", 0.8243, 0.3361, 0.8355], ["Y", 0.5006, 0.8494, 0.9341], ["O", 0.2654, 0.7664, 0.7929], ["O", 0.1857, 0.3401, 0.9614], ["Y", 0.3642, 0.1176, 0.8648], ["O", 0.5084, 0.7143, 0.9], ["O", 0.9393, 0.9508, 0.7238], ["O", 0.1894, 0.3207, 0.7154], ["O", 0.1988, 0.084, 0.8017], ["O", 0.1472, 0.5656, 0.9039], ["Y", 0.4007, 0.5197, 0.8715], ["O", 0.0711, 0.8442, 0.7582], ["Y", 0.7892, 0.0279, 0.7447], ["O", 0.6832, 0.9409, 0.7031], ["O", 0.1759, 0.3357, 0.652], ["O", 0.2359, 0.3633, 0.9002], ["Y", 0.3189, 0.7895, 0.8635]]}, "structure_after_r2scan": {"lattice_angstrom": [[9.567, 5.524, 0.0], [-9.567, 5.524, 0.0], [0.0, 0.0, 45.845]], "sites_fractional": [["Ga", 0.9957, 0.4955, 0.6111], ["Ga", 0.1628, 0.8295, 0.6114], ["Ga", 0.9995, 0.9992, 0.6137], ["Ga", 0.1666, 0.3318, 0.612], ["Ga", 0.3284, 0.6604, 0.6111], ["Ga", 0.3334, 0.169, 0.613], ["Ga", 0.5074, 0.4985, 0.6115], ["Ga", 0.6645, 0.8279, 0.6109], ["Ga", 0.5005, 0.9951, 0.6129], ["Ga", 0.6672, 0.3269, 0.6134], ["Ga", 0.8322, 0.665, 0.6127], ["Ga", 0.8366, 0.1634, 0.6107], ["N", 0.1641, 0.6642, 0.5976], ["N", 0.3324, 0.9979, 0.5997], ["N", 0.165, 0.1641, 0.5983], ["N", 0.3366, 0.498, 0.5987], ["N", 0.4956, 0.8278, 0.5981], ["N", 0.5023, 0.3287, 0.5979], ["N", 0.6684, 0.6645, 0.5969], ["N", 0.833, 0.9951, 0.5976], ["N", 0.6667, 0.1613, 0.5983], ["N", 0.8305, 0.497, 0.5984], ["N", 0.9993, 0.8327, 0.5987], ["N", 0.0017, 0.3334, 0.5975], ["Ga", 0.1663, 0.6665, 0.5551], ["Ga", 0.3335, 0.0002, 0.5562], ["Ga", 0.1662, 0.1659, 0.5558], ["Ga", 0.3341, 0.4996, 0.5557], ["Ga", 0.4996, 0.833, 0.5555], ["Ga", 0.5006, 0.3325, 0.5557], ["Ga", 0.6671, 0.6663, 0.5551], ["Ga", 0.8338, 0.9993, 0.5554], ["Ga", 0.6665, 0.1663, 0.5557], ["Ga", 0.8323, 0.4996, 0.5558], ["Ga", 0.9994, 0.8335, 0.5559], ["Ga", 0.0005, 0.3335, 0.5552], ["N", 0.0, 0.5, 0.5414], ["N", 0.1667, 0.8333, 0.5414], ["N", 0.0, 0.0, 0.5414], ["N", 0.1667, 0.3333, 0.5414], ["N", 0.3333, 0.6667, 0.5414], ["N", 0.3333, 0.1667, 0.5414], ["N", 0.5, 0.5, 0.5414], ["N", 0.6667, 0.8333, 0.5414], ["N", 0.5, 0.0, 0.5414], ["N", 0.6667, 0.3333, 0.5414], ["N", 0.8333, 0.6667, 0.5414], ["N", 0.8333, 0.1667, 0.5414], ["Ga", 0.0, 0.5, 0.4987], ["Ga", 0.1667, 0.8333, 0.4987], ["Ga", 0.0, 0.0, 0.4987], ["Ga", 0.1667, 0.3333, 0.4987], ["Ga", 0.3333, 0.6667, 0.4987], ["Ga", 0.3333, 0.1667, 0.4987], ["Ga", 0.5, 0.5, 0.4987], ["Ga", 0.6667, 0.8333, 0.4987], ["Ga", 0.5, 0.0, 0.4987], ["Ga", 0.6667, 0.3333, 0.4987], ["Ga", 0.8333, 0.6667, 0.4987], ["Ga", 0.8333, 0.1667, 0.4987], ["N", 0.1667, 0.6667, 0.4847], ["N", 0.3333, 1.0, 0.4847], ["N", 0.1667, 0.1667, 0.4847], ["N", 0.3333, 0.5, 0.4847], ["N", 0.5, 0.8333, 0.4847], ["N", 0.5, 0.3333, 0.4847], ["N", 0.6667, 0.6667, 0.4847], ["N", 0.8333, 1.0, 0.4847], ["N", 0.6667, 0.1667, 0.4847], ["N", 0.8333, 0.5, 0.4847], ["N", 0.0, 0.8333, 0.4847], ["N", 1.0, 0.3333, 0.4847], ["Ga", 0.1667, 0.6667, 0.4421], ["Ga", 0.3333, 1.0, 0.4421], ["Ga", 0.1667, 0.1667, 0.4421], ["Ga", 0.3333, 0.5, 0.4421], ["Ga", 0.5, 0.8333, 0.4421], ["Ga", 0.5, 0.3333, 0.4421], ["Ga", 0.6667, 0.6667, 0.4421], ["Ga", 0.8333, 1.0, 0.4421], ["Ga", 0.6667, 0.1667, 0.4421], ["Ga", 0.8333, 0.5, 0.4421], ["Ga", 0.0, 0.8333, 0.4421], ["Ga", 1.0, 0.3333, 0.4421], ["N", 0.0, 0.5, 0.4281], ["N", 0.1667, 0.8333, 0.4281], ["N", 0.0, 0.0, 0.4281], ["N", 0.1667, 0.3333, 0.4281], ["N", 0.3333, 0.6667, 0.4281], ["N", 0.3333, 0.1667, 0.4281], ["N", 0.5, 0.5, 0.4281], ["N", 0.6667, 0.8333, 0.4281], ["N", 0.5, 0.0, 0.4281], ["N", 0.6667, 0.3333, 0.4281], ["N", 0.8333, 0.6667, 0.4281], ["N", 0.8333, 0.1667, 0.4281], ["Ga", 0.0, 0.5, 0.3854], ["Ga", 0.1667, 0.8333, 0.3854], ["Ga", 0.0, 0.0, 0.3854], ["Ga", 0.1667, 0.3333, 0.3854], ["Ga", 0.3333, 0.6667, 0.3854], ["Ga", 0.3333, 0.1667, 0.3854], ["Ga", 0.5, 0.5, 0.3854], ["Ga", 0.6667, 0.8333, 0.3854], ["Ga", 0.5, 0.0, 0.3854], ["Ga", 0.6667, 0.3333, 0.3854], ["Ga", 0.8333, 0.6667, 0.3854], ["Ga", 0.8333, 0.1667, 0.3854], ["N", 0.1667, 0.6667, 0.3714], ["N", 0.3333, 1.0, 0.3714], ["N", 0.1667, 0.1667, 0.3714], ["N", 0.3333, 0.5, 0.3714], ["N", 0.5, 0.8333, 0.3714], ["N", 0.5, 0.3333, 0.3714], ["N", 0.6667, 0.6667, 0.3714], ["N", 0.8333, 1.0, 0.3714], ["N", 0.6667, 0.1667, 0.3714], ["N", 0.8333, 0.5, 0.3714], ["N", 0.0, 0.8333, 0.3714], ["N", 1.0, 0.3333, 0.3714], ["H", 0.3333, 1.0, 0.3492], ["H", 0.1667, 0.1667, 0.3492], ["H", 0.3333, 0.5, 0.3492], ["H", 0.5, 0.8333, 0.3492], ["H", 0.6667, 0.6667, 0.3492], ["H", 0.6667, 0.1667, 0.3492], ["H", 0.8333, 0.5, 0.3492], ["H", 0.0, 0.8333, 0.3492], ["H", 1.0, 0.3333, 0.3492], ["Ga", 0.0015, 0.5048, 0.9998], ["Ga", 0.1679, 0.8353, 0.0034], ["Ga", 0.0012, 0.0017, 0.0006], ["Ga", 0.1685, 0.3353, 0.0006], ["Ga", 0.3306, 0.6679, 0.0], ["Ga", 0.332, 0.1657, 0.9984], ["Ga", 0.4995, 0.5053, 0.001], ["Ga", 0.665, 0.8342, 0.0], ["Ga", 0.5015, 0.0058, 0.0004], ["Ga", 0.6681, 0.3398, 0.9989], ["Ga", 0.8308, 0.6694, 0.9983], ["Ga", 0.8345, 0.1727, 0.9987], ["N", 0.1662, 0.6669, 0.0149], ["N", 0.3353, 0.0043, 0.0146], ["N", 0.1679, 0.1678, 0.0142], ["N", 0.3324, 0.5044, 0.0146], ["N", 0.4984, 0.8352, 0.0134], ["N", 0.4986, 0.3348, 0.0129], ["N", 0.6675, 0.6706, 0.0143], ["N", 0.8327, 0.0036, 0.013], ["N", 0.6694, 0.1732, 0.0137], ["N", 0.8355, 0.505, 0.0133], ["N", 0.9978, 0.8332, 0.0142], ["N", 0.0009, 0.3377, 0.0133], ["Ga", 0.1665, 0.6659, 0.0571], ["Ga", 0.3343, 0.0016, 0.0569], ["Ga", 0.1673, 0.1668, 0.0565], ["Ga", 0.3331, 0.5008, 0.0568], ["Ga", 0.4997, 0.8334, 0.0563], ["Ga", 0.4997, 0.3329, 0.0559], ["Ga", 0.6673, 0.6674, 0.0566], ["Ga", 0.8331, 0.0008, 0.0561], ["Ga", 0.6676, 0.168, 0.0562], ["Ga", 0.8336, 0.5009, 0.0561], ["Ga", 0.9986, 0.8327, 0.0566], ["Ga", 0.9999, 0.3339, 0.0562], ["N", 0.0, 0.5, 0.0706], ["N", 0.1667, 0.8333, 0.0706], ["N", 0.0, 0.0, 0.0706], ["N", 0.1667, 0.3333, 0.0706], ["N", 0.3333, 0.6667, 0.0706], ["N", 0.3333, 0.1667, 0.0706], ["N", 0.5, 0.5, 0.0706], ["N", 0.6667, 0.8333, 0.0706], ["N", 0.5, 0.0, 0.0706], ["N", 0.6667, 0.3333, 0.0706], ["N", 0.8333, 0.6667, 0.0706], ["N", 0.8333, 0.1667, 0.0706], ["Ga", 0.0, 0.5, 0.1133], ["Ga", 0.1667, 0.8333, 0.1133], ["Ga", 0.0, 0.0, 0.1133], ["Ga", 0.1667, 0.3333, 0.1133], ["Ga", 0.3333, 0.6667, 0.1133], ["Ga", 0.3333, 0.1667, 0.1133], ["Ga", 0.5, 0.5, 0.1133], ["Ga", 0.6667, 0.8333, 0.1133], ["Ga", 0.5, 0.0, 0.1133], ["Ga", 0.6667, 0.3333, 0.1133], ["Ga", 0.8333, 0.6667, 0.1133], ["Ga", 0.8333, 0.1667, 0.1133], ["N", 0.1667, 0.6667, 0.1273], ["N", 0.3333, 1.0, 0.1273], ["N", 0.1667, 0.1667, 0.1273], ["N", 0.3333, 0.5, 0.1273], ["N", 0.5, 0.8333, 0.1273], ["N", 0.5, 0.3333, 0.1273], ["N", 0.6667, 0.6667, 0.1273], ["N", 0.8333, 1.0, 0.1273], ["N", 0.6667, 0.1667, 0.1273], ["N", 0.8333, 0.5, 0.1273], ["N", 0.0, 0.8333, 0.1273], ["N", 1.0, 0.3333, 0.1273], ["Ga", 0.1667, 0.6667, 0.17], ["Ga", 0.3333, 1.0, 0.17], ["Ga", 0.1667, 0.1667, 0.17], ["Ga", 0.3333, 0.5, 0.17], ["Ga", 0.5, 0.8333, 0.17], ["Ga", 0.5, 0.3333, 0.17], ["Ga", 0.6667, 0.6667, 0.17], ["Ga", 0.8333, 1.0, 0.17], ["Ga", 0.6667, 0.1667, 0.17], ["Ga", 0.8333, 0.5, 0.17], ["Ga", 0.0, 0.8333, 0.17], ["Ga", 1.0, 0.3333, 0.17], ["N", 0.0, 0.5, 0.1839], ["N", 0.1667, 0.8333, 0.1839], ["N", 0.0, 0.0, 0.1839], ["N", 0.1667, 0.3333, 0.1839], ["N", 0.3333, 0.6667, 0.1839], ["N", 0.3333, 0.1667, 0.1839], ["N", 0.5, 0.5, 0.1839], ["N", 0.6667, 0.8333, 0.1839], ["N", 0.5, 0.0, 0.1839], ["N", 0.6667, 0.3333, 0.1839], ["N", 0.8333, 0.6667, 0.1839], ["N", 0.8333, 0.1667, 0.1839], ["Ga", 0.0, 0.5, 0.2266], ["Ga", 0.1667, 0.8333, 0.2266], ["Ga", 0.0, 0.0, 0.2266], ["Ga", 0.1667, 0.3333, 0.2266], ["Ga", 0.3333, 0.6667, 0.2266], ["Ga", 0.3333, 0.1667, 0.2266], ["Ga", 0.5, 0.5, 0.2266], ["Ga", 0.6667, 0.8333, 0.2266], ["Ga", 0.5, 0.0, 0.2266], ["Ga", 0.6667, 0.3333, 0.2266], ["Ga", 0.8333, 0.6667, 0.2266], ["Ga", 0.8333, 0.1667, 0.2266], ["N", 0.1667, 0.6667, 0.2406], ["N", 0.3333, 1.0, 0.2406], ["N", 0.1667, 0.1667, 0.2406], ["N", 0.3333, 0.5, 0.2406], ["N", 0.5, 0.8333, 0.2406], ["N", 0.5, 0.3333, 0.2406], ["N", 0.6667, 0.6667, 0.2406], ["N", 0.8333, 1.0, 0.2406], ["N", 0.6667, 0.1667, 0.2406], ["N", 0.8333, 0.5, 0.2406], ["N", 0.0, 0.8333, 0.2406], ["N", 1.0, 0.3333, 0.2406], ["H", 0.3333, 1.0, 0.2628], ["H", 0.1667, 0.1667, 0.2628], ["H", 0.3333, 0.5, 0.2628], ["H", 0.5, 0.8333, 0.2628], ["H", 0.6667, 0.6667, 0.2628], ["H", 0.6667, 0.1667, 0.2628], ["H", 0.8333, 0.5, 0.2628], ["H", 0.0, 0.8333, 0.2628], ["H", 1.0, 0.3333, 0.2628], ["O", 0.006, 0.5153, 0.6514], ["Y", 0.4128, 0.3022, 0.8035], ["O", 0.6499, 0.8083, 0.6502], ["Y", 0.0152, 0.1817, 0.6798], ["O", 0.3805, 0.9982, 0.7579], ["Y", 0.3338, 0.0111, 0.6772], ["O", 0.3091, 0.8085, 0.6994], ["O", 0.2512, 0.5658, 0.7529], ["O", 0.806, 0.6571, 0.9584], ["O", 0.0015, 0.9916, 0.9605], ["O", 0.7451, 0.8123, 0.7662], ["O", 0.3332, 0.1777, 0.6531], ["Y", 0.1295, 0.0907, 0.7542], ["O", 0.1441, 0.0185, 0.8855], ["O", 0.501, 0.9855, 0.6536], ["O", 0.812, 0.8334, 0.9014], ["Y", 0.6223, 0.4215, 0.8642], ["Y", 0.8188, 0.8349, 0.678], ["O", 0.8513, 0.3386, 0.9036], ["O", 0.4538, 0.5889, 0.7016], ["O", 0.8099, 0.6059, 0.7721], ["Y", 0.4878, 0.0222, 0.8014], ["O", 0.8254, 0.554, 0.8824], ["O", 0.5307, 0.1947, 0.8312], ["O", 0.2651, 0.0809, 0.7164], ["Y", 0.489, 0.7795, 0.6816], ["O", 0.9759, 0.1585, 0.9053], ["O", 0.0332, 0.7386, 0.9175], ["Y", 0.3531, 0.3445, 0.9359], ["O", 0.9911, 0.1752, 0.7657], ["O", 0.2965, 0.6491, 0.6527], ["O", 0.8511, 0.0785, 0.8487], ["O", 0.6849, 0.3167, 0.6537], ["Y", 0.6901, 0.1498, 0.8635], ["Y", 0.0436, 0.3878, 0.7376], ["Y", 0.3527, 0.3693, 0.6782], ["O", 0.6422, 0.4609, 0.8173], ["O", 0.5175, 0.0198, 0.9608], ["O", 0.8276, 0.6699, 0.6528], ["Y", 0.6955, 0.1435, 0.6787], ["O", 0.9011, 0.8011, 0.8282], ["Ta", 0.148, 0.6566, 0.6732], ["Y", 0.6773, 0.8598, 0.868], ["O", 0.5647, 0.2598, 0.7711], ["O", 0.666, 0.0114, 0.9056], ["O", 0.3176, 0.1525, 0.9574], ["O", 0.0926, 0.3599, 0.8377], ["Y", 0.951, 0.7793, 0.8736], ["O", 0.3628, 0.3088, 0.8516], ["Y", 0.9868, 0.4795, 0.8644], ["Y", 0.6883, 0.4838, 0.6783], ["Y", 0.2255, 0.7679, 0.7455], ["O", 0.6856, 0.3567, 0.9588], ["O", 0.3221, 0.6263, 0.8432], ["Y", 0.8459, 0.5214, 0.9304], ["O", 0.5518, 0.2065, 0.891], ["O", 0.9795, 0.4185, 0.7821], ["O", 0.1572, 0.8156, 0.6538], ["Ta", 0.4459, 0.1855, 0.7364], ["O", 0.7934, 0.6661, 0.7116], ["O", 0.7058, 0.0938, 0.785], ["O", 0.3135, 0.8495, 0.9106], ["O", 0.4343, 0.5163, 0.7914], ["Y", 0.9153, 0.212, 0.808], ["O", 0.5307, 0.4652, 0.9035], ["O", 0.49, 0.5185, 0.9617], ["O", 0.3396, 0.2694, 0.7581], ["O", 0.857, 0.1647, 0.6501], ["O", 0.6124, 0.6464, 0.8519], ["Y", 0.2245, 0.5478, 0.8016], ["O", 0.311, 0.6821, 0.9589], ["Y", 0.1109, 0.8532, 0.8093], ["O", 0.8733, 0.218, 0.7121], ["O", 0.5308, 0.4858, 0.6508], ["Y", 0.0879, 0.1886, 0.8673], ["Y", 0.8446, 0.0044, 0.9343], ["O", 0.3009, 0.9461, 0.8358], ["Y", 0.0454, 0.3501, 0.9287], ["O", 0.6567, 0.8315, 0.959], ["Ta", 0.172, 0.697, 0.9343], ["Y", 0.6827, 0.6645, 0.807], ["Y", 0.1475, 0.9705, 0.9344], ["Y", 0.7647, 0.3957, 0.792], ["O", 0.0187, 0.5265, 0.9576], ["O", 0.0814, 0.6966, 0.8506], ["O", 0.0682, 0.5844, 0.711], ["Y", 0.3911, 0.4827, 0.7425], ["O", 0.991, 0.999, 0.6545], ["O", 0.5413, 0.9379, 0.8465], ["O", 0.1768, 0.832, 0.9636], ["O", 0.5083, 0.3641, 0.7127], ["O", 0.53, 0.1341, 0.7068], ["Y", 0.6434, 0.6562, 0.9299], ["Ta", 0.8642, 0.7609, 0.7465], ["Y", 0.6579, 0.186, 0.9322], ["O", 0.8444, 0.1844, 0.958], ["O", 0.8191, 0.3346, 0.8351], ["Y", 0.494, 0.8484, 0.9337], ["O", 0.2362, 0.7497, 0.7925], ["O", 0.1799, 0.3384, 0.9611], ["Y", 0.3578, 0.115, 0.8648], ["O", 0.5008, 0.713, 0.8997], ["O", 0.9306, 0.9492, 0.7237], ["O", 0.1831, 0.3183, 0.7151], ["O", 0.1902, 0.0828, 0.8011], ["O", 0.1372, 0.5626, 0.9037], ["Y", 0.3921, 0.519, 0.8714], ["O", 0.0595, 0.8413, 0.7581], ["Y", 0.7827, 0.0263, 0.7446], ["O", 0.6778, 0.9403, 0.7029], ["O", 0.1726, 0.332, 0.6519], ["O", 0.2281, 0.3613, 0.9], ["Y", 0.3129, 0.7905, 0.8624]]}, "definitions": "The barrier for holes is the channel's valence edge less the insulator's, and that for electrons is the insulator's conduction edge less the channel's. By our own rule, the glass's valence edge passes over one filled level for every 20 anions, which in oxides usually puts it 0.2 to 0.7 eV under the highest, and with nitrogen can put it further. Its conduction edge passes over up to as many empty levels that are spread over fewer than ten atoms.", "run_times": ["r²SCAN and HSE06 on the channel's crystal (4 atoms): 11 s on 16 vCPUs (Intel Xeon).", "melt, quench and vibrations of the glass with PET-MAD, 6 runs (99 atoms): 1,136 to 1,350 s each on 4 vCPUs (AMD EPYC, Intel Xeon).", "r²SCAN relaxation of the glass in the DFT code, 6 runs (99 atoms): 85 to 481 s each on 16 vCPUs (AMD EPYC, Intel Xeon).", "levels of the glass in the DFT code, once with HSE06 and twice with dielectric-dependent PBE0, 6 runs (99 atoms): 173 to 335 s each on 16 vCPUs (AMD EPYC).", "melt and quench of the insulator on the channel with PET-MAD, 10 runs (281 atoms): 1,402 to 5,610 s each on 16 vCPUs (AMD EPYC).", "r²SCAN relaxation of the stack in the DFT code, 10 runs (371 atoms): 332 to 709 s each on 16 vCPUs (AMD EPYC, Intel Xeon)."]}